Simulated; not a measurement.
{"material": "amorphous SiO₂/largely crystalline HfO₂ with an oxide layer of 50% Sc and 50% Ta, at 10.9×10¹⁴ cations/cm²", "family": "thinner and thicker dipole layers between amorphous silica and largely crystalline hafnia", "design": {"dopant": "Ta", "codopant": "Sc", "share": 50, "cations": 12}, "added_cations_1e14_per_cm2": {"Sc": 5.44, "Ta": 5.44}, "method": "Learned potentials made this structure. NEP89 quenched the two films, and PET-MAD relaxed them, and then, with every mass set to 25 u, melted the middle of the stack at 5000 K, held it at 3200 K for 4.5 ps, cooled it to 1400 K in 9 ps and then to 100 K, and relaxed it. r²SCAN at 500 eV (PAW, Γ point, dipole correction) then relaxed it for up to 12 steps, towards 0.12 eV/Å. Atoms tagged 0 stayed where the potentials put them, and those tagged 2 moved as one body. The undoped stacks' and crystalline oxides' values were calculated beforehand in the DFT code, with the same PAW files. A threshold shift is the vacuum step of a blank, which is the same stack with a layer of HfO₂, less this stack's. The blank's layer has as many cations as this one. What HSE06 adds to the blank is taken from a blank with eight. No cell was tested for whether bonds still join the silica to the hafnia.", "check_against_measurements": "At this dose the method failed its check. With La, Al and Y, mean shifts from the blank were 0.37 V off, where predicting no shift gives 0.29, though the three came out in the measured order. From the stack with no layer, which wasn't the check's zero, they were 0.20 V off. The measured values were interpolated or scaled from other doses, and the other elements and quantities are unchecked at this one. Measured with Sc alone, in other stacks: −0.05 V for a whole film of its oxide, with fixed charge taken out (Adachi et al., ECS Transactions 11(4), 157, 2007). Measured with Ta alone, in other stacks: about +0.1 V from a cap of unknown dose (Sato et al., VLSI Symposium 2008).", "limits": "There is no silicon channel, gate metal or fixed charge, and the layer was put at the interface by hand. The potentials have no explicit long-range electrostatics. PET-MAD's energies favour large dipoles more than r²SCAN's do, so it probably exaggerates differences between layers. The slab's free faces can set its gap. The melt's height is fixed by an assumed volume for each oxide, which the added thickness mostly repeats.", "note": "This is one small glass. Its step scatters from glass to glass by 0.6 to 1.2 V, depending on the layer, so only the mean of many is a prediction. A state's shares are as the DFT code divides it among the atoms, and another division would give other shares.", "zero_of_the_shifts": "The blank only adds HfO₂ to HfO₂, which should shift nothing, yet its vacuum step lies 0.41 ± 0.05 V from that of the stack with no layer, for an unknown cause. So the zero of these shifts is unsure by about that much, and those from the blank were mostly more negative than the measured ones. This layer's mean shift is negative from the blank and positive from the stack with no layer, so the calculation doesn't show which way it moves a threshold.", "threshold_shift_of_all_cells_V": {"mean": -0.111, "standard_error": 0.075, "cells": 128, "mean_from_the_stack_with_no_layer": 0.299}, "r2SCAN": {"vacuum_step_hafnia_less_silica_eV": -2.041, "slab_gap_eV": 3.203, "highest_filled_state_shares": {"Si": 0.03, "O": 0.96, "Hf": 0.0, "Ta": 0.0, "Sc": 0.01}, "lowest_empty_state_shares": {"Si": 0.0, "O": 0.32, "Hf": 0.02, "Ta": 0.57, "Sc": 0.08}, "threshold_shift_V": 0.612, "largest_force_left_eV_per_angstrom": 0.227, "dopants": {"Sc": {"effective_coordination_number": 4.45, "oxygen_bond_angstrom": 2.047, "share_of_its_oxygens_on_Si": 0.34, "share_of_its_oxygens_on_Hf": 0.45}, "Ta": {"effective_coordination_number": 4.7, "oxygen_bond_angstrom": 1.926, "share_of_its_oxygens_on_Si": 0.17, "share_of_its_oxygens_on_Hf": 0.5}}, "Si_O_Si_bridges": 42, "oxygens_on_one_Si": 12, "O_O_bonds": 0}, "structure_from_the_learned_potentials": {"cell_angstrom": [10.5, 10.5, 31.0], "elements": "Si Si O O O Si O Si Si O O Si O O Si O O O O O O Si O O Si Si Si Si O O O Si O O O O Si O Si O O O O O Si O O O Si O O Si O Si O O Si O O O Si O Si O O O O O Si O Si O O O O Hf O Hf O Hf O O Hf O Hf Hf O O Hf O O O Hf O Hf O Hf O O O Hf O Hf O Hf Hf O Hf O O O O O O O O O O O O Hf O O O O Hf Hf O O Hf O O O Hf Hf Hf O Hf O O Hf O O O O Ta Sc Sc O Sc O Ta O O O O O O Ta Sc O O O O O Sc O O Ta O O O Ta O O O Sc Ta O O", "tags": "011011000100011110110110101111011001110111111100100100111010000011000100212111112222122221121212211111221112212111212121221212121222212221112211111111111111111111111111111111111111", "positions_angstrom": [[5.265, 9.789, 6.439], [7.602, 5.7, 9.483], [2.741, 6.788, 12.121], [4.364, 3.748, 6.844], [8.6, 5.049, 10.595], [1.712, 8.002, 12.257], [2.082, 4.79, 7.494], [4.171, 7.804, 8.452], [0.012, 1.104, 7.166], [1.297, 5.775, 14.349], [4.382, 6.175, 8.171], [0.307, 8.926, 6.174], [2.952, 1.602, 7.649], [9.843, 2.603, 11.022], [8.589, 9.106, 11.336], [7.312, 5.82, 15.271], [5.871, 6.881, 12.82], [5.263, 8.869, 7.816], [0.391, 4.876, 11.775], [1.693, 8.853, 10.873], [6.665, 4.502, 8.964], [3.172, 9.484, 10.593], [1.782, 2.919, 9.413], [0.81, 10.486, 6.277], [10.071, 1.399, 12.124], [8.231, 9.89, 6.411], [2.029, 0.309, 13.47], [6.837, 7.527, 11.739], [1.773, 8.277, 15.714], [1.16, 0.982, 12.264], [0.596, 0.721, 8.664], [8.11, 4.51, 14.536], [2.557, 3.686, 13.321], [3.448, 6.298, 5.803], [4.139, 8.991, 5.513], [8.377, 7.753, 12.293], [3.6, 2.752, 14.057], [6.46, 2.798, 11.109], [2.056, 1.378, 8.982], [6.84, 9.224, 11.417], [9.201, 8.475, 9.979], [4.97, 3.35, 13.356], [6.71, 6.78, 10.325], [0.274, 9.832, 20.096], [9.977, 4.193, 10.59], [6.593, 1.329, 13.301], [1.498, 8.148, 5.383], [10.365, 4.466, 8.97], [0.192, 5.78, 13.125], [6.758, 9.815, 5.752], [2.825, 8.132, 7.594], [5.654, 3.552, 9.893], [8.307, 6.558, 8.263], [2.994, 7.885, 5.986], [4.025, 8.249, 9.959], [2.946, 0.36, 9.803], [6.399, 2.796, 12.725], [8.932, 0.849, 6.803], [8.97, 9.768, 21.916], [9.318, 9.075, 5.485], [3.603, 5.219, 7.064], [0.397, 2.699, 7.055], [4.455, 2.186, 7.45], [5.073, 0.924, 6.613], [4.49, 4.384, 10.635], [0.28, 7.348, 12.67], [5.297, 2.321, 8.849], [10.45, 8.149, 7.592], [1.056, 3.74, 8.164], [4.032, 9.929, 11.839], [9.045, 8.014, 8.422], [8.076, 9.159, 7.844], [2.103, 5.652, 25.557], [5.522, 4.504, 21.932], [9.099, 5.652, 25.554], [9.174, 8.456, 20.302], [9.147, 7.024, 21.757], [3.841, 5.898, 21.479], [9.225, 4.534, 21.903], [7.376, 0.695, 21.434], [9.092, 2.842, 25.613], [2.098, 0.401, 25.563], [0.35, 1.693, 25.191], [0.354, 0.44, 23.608], [9.104, 3.282, 20.274], [9.105, 9.531, 24.094], [9.104, 0.403, 25.565], [0.349, 3.166, 23.805], [3.851, 6.941, 25.189], [3.466, 1.132, 13.708], [3.822, 9.815, 20.144], [5.6, 8.091, 25.617], [7.326, 5.986, 21.539], [5.596, 0.401, 25.55], [2.021, 8.62, 20.247], [7.358, 0.434, 23.607], [2.102, 4.279, 24.086], [7.383, 2.122, 19.711], [9.687, 5.798, 17.006], [2.049, 9.814, 21.961], [5.656, 3.319, 20.197], [2.144, 1.806, 21.728], [9.096, 4.277, 24.088], [7.337, 5.688, 23.607], [0.403, 5.926, 21.436], [3.819, 0.742, 21.502], [2.146, 3.33, 18.152], [5.594, 4.281, 24.09], [2.103, 2.844, 25.614], [8.696, 8.2, 18.099], [2.101, 8.094, 25.615], [4.174, 4.788, 19.718], [2.151, 7.072, 21.652], [7.477, 9.954, 19.697], [7.355, 8.412, 23.805], [0.32, 2.145, 20.054], [5.596, 5.649, 25.568], [9.014, 1.818, 21.739], [3.839, 0.432, 23.602], [5.494, 7.062, 21.784], [5.601, 9.523, 24.086], [5.593, 2.842, 25.614], [2.13, 4.553, 21.843], [3.852, 8.408, 23.797], [5.609, 8.838, 18.248], [3.846, 1.692, 25.183], [5.564, 7.223, 14.815], [3.848, 3.156, 23.789], [5.612, 1.824, 21.581], [7.35, 6.941, 25.191], [0.354, 8.412, 23.795], [0.355, 5.689, 23.602], [7.343, 3.162, 23.795], [0.346, 0.725, 21.516], [0.354, 6.945, 25.185], [2.102, 9.53, 24.088], [3.855, 5.685, 23.606], [5.522, 8.571, 20.365], [3.831, 2.114, 19.698], [3.902, 7.32, 19.796], [7.346, 1.695, 25.185], [9.106, 8.091, 25.617], [7.341, 4.581, 20.101], [1.934, 8.93, 18.241], [2.057, 9.195, 13.349], [3.647, 2.373, 17.576], [5.523, 10.237, 12.954], [2.024, 3.206, 20.282], [6.637, 5.94, 17.92], [3.705, 5.099, 12.357], [5.472, 3.031, 17.914], [8.013, 6.655, 16.99], [9.595, 1.815, 13.599], [0.453, 3.28, 16.164], [7.383, 3.978, 13.223], [7.173, 8.211, 16.161], [10.407, 0.127, 16.945], [7.288, 7.484, 20.165], [7.238, 9.504, 17.755], [4.621, 6.249, 18.285], [4.255, 6.99, 16.526], [7.368, 0.698, 17.013], [3.941, 6.037, 14.361], [1.915, 5.636, 17.115], [9.416, 5.26, 13.964], [10.085, 1.652, 15.45], [9.208, 3.412, 18.176], [1.31, 0.564, 14.927], [2.481, 6.54, 15.573], [0.34, 7.334, 19.94], [5.243, 9.051, 14.474], [9.262, 0.01, 11.693], [0.383, 4.375, 17.619], [3.062, 0.655, 17.208], [0.381, 4.656, 19.715], [8.174, 3.34, 15.673], [7.449, 2.639, 17.463], [1.587, 9.911, 16.744], [5.731, 9.826, 21.926], [3.708, 2.873, 15.722]]}, "structure_after_r2SCAN": {"cell_angstrom": [10.5, 10.5, 31.0], "elements": "Si Si O O O Si O Si Si O O Si O O Si O O O O O O Si O O Si Si Si Si O O O Si O O O O Si O Si O O O O O Si O O O Si O O Si O Si O O Si O O O Si O Si O O O O O Si O Si O O O O Hf O Hf O Hf O O Hf O Hf Hf O O Hf O O O Hf O Hf O Hf O O O Hf O Hf O Hf Hf O Hf O O O O O O O O O O O O Hf O O O O Hf Hf O O Hf O O O Hf Hf Hf O Hf O O Hf O O O O Ta Sc Sc O Sc O Ta O O O O O O Ta Sc O O O O O Sc O O Ta O O O Ta O O O Sc Ta O O", "tags": "011011000100011110110110101111011001110111111100100100111010000011000100212111112222122221121212211111221112212111212121221212121222212221112211111111111111111111111111111111111111", "positions_angstrom": [[5.265, 9.789, 6.439], [7.614, 5.692, 9.482], [2.851, 6.828, 12.232], [4.364, 3.748, 6.844], [8.614, 5.045, 10.597], [1.788, 8.013, 12.306], [2.082, 4.79, 7.494], [4.171, 7.804, 8.452], [0.012, 1.104, 7.166], [1.395, 5.652, 14.348], [4.382, 6.175, 8.171], [0.307, 8.926, 6.174], [2.952, 1.602, 7.649], [9.84, 2.619, 11.07], [8.624, 9.107, 11.321], [7.395, 5.788, 15.221], [5.956, 6.887, 12.857], [5.263, 8.869, 7.816], [0.448, 4.897, 11.731], [1.73, 8.829, 10.905], [6.665, 4.502, 8.964], [3.193, 9.486, 10.593], [1.784, 2.919, 9.414], [0.81, 10.486, 6.277], [10.081, 1.397, 12.146], [8.231, 9.89, 6.411], [2.046, 0.35, 13.467], [6.909, 7.512, 11.756], [1.805, 8.137, 15.587], [1.177, 1.018, 12.266], [0.596, 0.721, 8.664], [8.196, 4.5, 14.486], [2.658, 3.688, 13.262], [3.448, 6.298, 5.803], [4.139, 8.991, 5.513], [8.456, 7.757, 12.288], [3.681, 2.745, 14.011], [6.512, 2.782, 11.074], [2.056, 1.378, 8.982], [6.89, 9.205, 11.41], [9.232, 8.475, 9.97], [5.065, 3.325, 13.331], [6.737, 6.763, 10.35], [0.539, 9.656, 19.962], [9.993, 4.195, 10.589], [6.676, 1.304, 13.251], [1.498, 8.148, 5.383], [10.365, 4.466, 8.97], [0.294, 5.745, 13.12], [6.758, 9.815, 5.752], [2.825, 8.132, 7.594], [5.68, 3.539, 9.882], [8.307, 6.558, 8.263], [2.994, 7.885, 5.986], [4.026, 8.243, 9.956], [2.938, 0.367, 9.823], [6.48, 2.774, 12.685], [8.932, 0.849, 6.803], [9.225, 9.587, 21.794], [9.318, 9.075, 5.485], [3.603, 5.219, 7.064], [0.397, 2.699, 7.055], [4.455, 2.186, 7.45], [5.073, 0.924, 6.613], [4.529, 4.374, 10.634], [0.38, 7.33, 12.749], [5.297, 2.321, 8.849], [10.45, 8.149, 7.592], [1.056, 3.74, 8.164], [4.085, 9.916, 11.822], [9.045, 8.014, 8.422], [8.076, 9.159, 7.844], [2.322, 5.459, 25.389], [5.745, 4.315, 21.765], [9.317, 5.459, 25.385], [9.427, 8.304, 20.142], [9.352, 6.837, 21.59], [4.023, 5.689, 21.327], [9.431, 4.353, 21.75], [7.624, 0.494, 21.25], [9.311, 2.649, 25.445], [2.316, 0.208, 25.395], [0.568, 1.5, 25.023], [0.572, 0.247, 23.439], [9.319, 3.091, 20.151], [9.324, 9.338, 23.925], [9.322, 0.21, 25.397], [0.568, 2.973, 23.637], [4.069, 6.749, 25.021], [3.495, 1.138, 13.674], [3.988, 9.57, 19.98], [5.819, 7.898, 25.448], [7.525, 5.851, 21.356], [5.815, 0.208, 25.381], [2.211, 8.429, 20.078], [7.577, 0.241, 23.439], [2.32, 4.086, 23.918], [7.556, 1.984, 19.568], [9.769, 5.605, 17.008], [2.276, 9.626, 21.812], [5.841, 3.122, 20.071], [2.394, 1.618, 21.586], [9.315, 4.084, 23.919], [7.555, 5.495, 23.439], [0.602, 5.742, 21.283], [4.04, 0.521, 21.325], [2.269, 3.077, 18.015], [5.812, 4.088, 23.922], [2.322, 2.651, 25.446], [8.957, 8.009, 17.98], [2.32, 7.901, 25.447], [4.191, 4.469, 19.651], [2.379, 6.886, 21.485], [8.212, 9.988, 19.459], [7.574, 8.219, 23.636], [0.539, 1.974, 19.952], [5.815, 5.456, 25.4], [9.216, 1.642, 21.603], [4.057, 0.239, 23.434], [5.668, 6.854, 21.565], [5.82, 9.33, 23.918], [5.812, 2.649, 25.446], [2.309, 4.362, 21.727], [4.07, 8.215, 23.628], [6.067, 9.24, 18.21], [4.064, 1.499, 25.015], [5.691, 7.262, 14.863], [4.066, 2.963, 23.62], [5.826, 1.616, 21.431], [7.569, 6.748, 25.023], [0.572, 8.219, 23.626], [0.574, 5.496, 23.434], [7.562, 2.969, 23.626], [0.577, 0.545, 21.376], [0.572, 6.752, 25.017], [2.321, 9.337, 23.92], [4.074, 5.492, 23.437], [5.641, 8.326, 20.09], [4.041, 1.846, 19.535], [4.098, 7.047, 19.519], [7.565, 1.502, 25.017], [9.324, 7.899, 25.449], [7.547, 4.448, 19.908], [2.125, 8.772, 18.089], [2.116, 9.244, 13.347], [3.794, 2.162, 17.465], [5.59, 10.216, 12.918], [2.261, 3.033, 20.153], [6.572, 5.932, 17.816], [3.814, 5.107, 12.354], [5.616, 2.927, 17.802], [8.081, 6.537, 16.978], [9.595, 1.739, 13.64], [0.568, 3.174, 16.01], [7.479, 3.943, 13.18], [7.378, 8.144, 16.125], [10.458, -0.148, 16.918], [7.504, 7.44, 20.036], [7.745, 9.57, 17.607], [4.416, 5.815, 18.016], [4.346, 7.082, 16.495], [7.905, 0.734, 16.718], [4.113, 5.939, 14.39], [2.29, 5.466, 17.108], [9.51, 5.233, 13.94], [10.024, 1.51, 15.498], [9.468, 3.157, 18.055], [1.318, 0.548, 14.924], [2.628, 6.442, 15.502], [0.565, 7.134, 19.777], [5.364, 9.074, 14.479], [9.302, 0.003, 11.689], [0.531, 4.216, 17.487], [3.186, 0.482, 17.013], [0.583, 4.473, 19.583], [8.272, 3.365, 15.645], [7.606, 2.588, 17.376], [1.669, 9.753, 16.621], [5.985, 9.592, 21.65], [3.822, 2.843, 15.664]]}, "run_times": ["melt and quench of 2 cells with the learned potential PET-MAD, 64 runs (180 atoms): 2,666 to 7,675 s each on 4 vCPUs (AMD EPYC, Intel Xeon).", "r²SCAN relaxation, 128 runs (180 atoms): 144 to 955 s each on 16 vCPUs (AMD EPYC, Intel Xeon).", "HSE06 single point, 4 runs (180 atoms): 532 to 933 s each on 16 vCPUs (AMD EPYC)."]}